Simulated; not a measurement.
{"formula": "Ba2IrN", "space_group": "P4/mmm", "property": "orbital make-up of the electronic states", "method": {"name": "r²SCAN+rVV10, with Löwdin's projections of the states", "program": "our DFT code", "known_error": "In our tests on 61 crystals, our DFT code and VASP agreed within 0.05 eV on a centre and 1 point on a share nine times in ten, but another choice of orbitals often changes a share by 10 to 60% of itself, and typically moves a centre by 0.1 eV, or by 0.3 for an early metal's d and 0.7 for a metal's p."}, "notes": ["Our DFT code projects the states on free atoms' orbitals, made orthogonal by Löwdin's method, and our own script averages over energy, so counts and shares are approximate.", "A shell's centre is the mean energy of the middle 80% of its filled states, over all its element's atoms, and its marks are the means around their 10% and 90% points. Its count includes its share of the bonds, so a formally empty shell has one too.", "What a shell has below the lowest energy that is counted, as in the 2s bands of N, O and F, is left out, so its count can be short.", "Energies are from the Fermi level, and states are counted down to −12 eV, or −17 for Ba 5p. A shell may have gaps between its marks, so its centre is a mean and needn't be a level. Weight in a distant band can pull a mark far out, and the centre too.", "Densities of states are of both spins, and are converged to about 5%, except beside narrow peaks and in dips. Those at the Fermi level are averaged over about 0.1 eV, so beside a steep edge they take in its tail.", "The rest of the states lies in shells that aren't named, such as most elements' outer s, or in no orbital, as between the atoms. Most metals' empty p shells aren't projected on, so their neighbours' counts and shares take in part of that weight.", "The empty d shell of Ba is projected on for the shares, and not for the counts.", "The d shell of Ba is wide enough to take in part of the neighbours' states, so its weight at the Fermi level can be too high.", "These states are calculated without spin–orbit coupling, which would split Ba 5p and Ir 5d."], "structure": {"cell": {"a": 5.685, "c": 3.769}, "sites": [["Ba", "2e", 0, 0.5, 0.5], ["Ir", "1a", 0, 0, 0], ["N", "1b", 0, 0, 0.5]], "relaxed_in": "r²SCAN+rVV10", "starting_structure": "a calculated one from the Alexandria database"}, "values": {"filled_shells": {"Ba 5p": {"electrons_per_atom": 5.9, "centre_eV": -13.96, "lower_mark_eV": -14.5, "upper_mark_eV": -13.4}, "Ir 5d": {"electrons_per_atom": 7.8, "centre_eV": -2.86, "lower_mark_eV": -5.8, "upper_mark_eV": -1.6}, "N 2p": {"electrons_per_atom": 4.2, "centre_eV": -4.79, "lower_mark_eV": -7.4, "upper_mark_eV": -1.8}}, "states_at_the_fermi_level_per_eV_per_atom": 0.75, "mean_states_per_eV_per_atom_in_ranges_from_the_fermi_level": {"−1.5 to 0 eV": 0.46, "−0.3 to 0 eV": 0.79, "0 to 0.3 eV": 0.61, "0 to 1.5 eV": 0.49}, "shares_at_the_fermi_level_percent": {"Ba 5d": 64, "Ir 5d": 13, "N 2p": 6, "the rest": 17}, "states_at_the_fermi_level_per_eV_per_atom_of_its_element": {"Ba 5d": 0.96, "Ir 5d": 0.39, "N 2p": 0.17}}, "ground_state": {"method": "r²SCAN+rVV10", "program": "our DFT code", "energy_above_hull_meV_per_atom": 0, "magnetic_order": "none"}, "notes_on_the_results": {"notes": ["Within 1.5 eV of the Fermi level the density of states, per eV and atom and averaged over about 0.1 eV, is highest (0.91) at the upper end of that range. Within 1.5 eV of the Fermi level it is lowest (0.21) at the lower end of that range."]}, "run_times": {"this_property": ["Our DFT code, r²SCAN+rVV10 single point with density of states, 2 runs (4 atoms, 360 k-points, 2,448-point k-mesh for the density of states): 29 to 31 s each on 4 vCPUs (AMD EPYC).", "Of these, the runs added for the analysis of the shells (methods run: r²SCAN+rVV10) used 2.1 vCPU-minutes.", "Of these, the runs added for the analysis of the Fermi level (methods run: r²SCAN+rVV10) used 1.9 vCPU-minutes.", "A calculation may also rest on runs that weren't added for it."]}}